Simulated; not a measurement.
{"material": "amorphous Si₇₅N₂₅ at 2.651 g/cm³", "family": "covalent amorphous films", "design": {"base": "Si", "second": "N", "second_percent": 25, "third": null, "third_percent": 0, "fourth": null, "fourth_percent": 0, "packing": 104}, "nominal_atomic_percent": {"N": 25.0, "Si": 75.0}, "method": "One cell of this glass, which learned potentials quenched from the melt and DFT then relaxed. One cell's values scatter about the glass's. Springs hindered gas molecules from forming while it was hot, and where there is Si they also hinder any O from bonding to C or H. The density is an input. So fast a quench leaves far more dangling bonds than a real film has, and the composition may really crystallise or unmix. VASP then calculated the cells in r²SCAN+rVV10 at one k-point, without spin. A cell counts as relaxed if no force is over 0.15 eV/Å. A learned potential proposes how the ions follow a strain or a field, and directions in which it slides are pinned. That can leave one cell's modulus a fifth too high. The moduli are Voigt's averages, an upper bound. Neighbours are counted within 0.4 Å of the sum of their covalent radii but not across four-membered rings, and their means are over the atoms other than hydrogen. The mean bond length averages each kind of bond's median, and leaves out bonds to hydrogen. The formation energy is from the elements' crystals and molecules, whose runs had their own cutoff and k-meshes, with no correction. The electrons' responses are plain r²SCAN's. The spectrum is of independent electrons on a finer mesh, with the empty bands raised by HSE06's shift. The index is at 633 nm, from ε∞ in a finite field, with that spectrum's dispersion. A defect's absorption can pull a cell's index below √ε∞.", "check_against_measurements": {"summary": "Against measurements on deposited films, at their measured densities, this method's mean error, and its root-mean-square error in a change, were: Young's modulus 15% high and 31% (9 cases, and 4 with no value); index 31% high and 76% (10 cases, and 7 with no value); dielectric constant κ 4% low and 23% (13 cases, and 1 with no value). Over amorphous materials of all sorts, they were 1% high and 2% for 50 bond lengths, and 1% high and 13% for 53 coordination numbers. The index did no better than predicting no change. No formation energy or thermal conductivity was compared.", "properties": {"Young's modulus": {"bar": "missed, with an error in a change of 31%, against a bar of 22% and 143% for predicting no change", "least_change_taken_as_resolved": "37%"}, "dielectric constant κ": {"bar": "missed, with an error in a change of 23%, against a bar of 15% and 40% for predicting no change", "least_change_taken_as_resolved": "27%"}, "mean bond length": {"bar": "missed, with an error in a change of 2.7% among films, against a bar of 2% and 22% for predicting no change", "least_change_taken_as_resolved": "4%"}, "mean coordination number": {"bar": "missed, with an error in a change of 13% (15% among films), against a bar of 10% and 69% for predicting no change", "least_change_taken_as_resolved": "17%"}}, "failed": {"refractive index": "an error in a change of 76%, against a bar of 3.5% and 18% for predicting no change"}}, "atoms_in_the_cell": {"N": 24, "Si": 73}, "density_g_per_cm3": 2.651, "youngs_modulus_gpa": 164.553, "mean_coordination": 3.753, "mean_bond_length_angstrom": 2.104, "formation_energy_ev_per_atom": -0.256, "pressure_gpa": 2.869, "static_dielectric_constant": 16.135, "refractive_index": 3.822, "bulk_modulus_gpa": 117.194, "shear_modulus_gpa": 64.99, "electronic_dielectric_constant": 11.965, "hse06_gap_between_levels_at_gamma_ev": 1.037, "failures": [], "structure_from_the_learned_potential": {"cubic_cell_side_angstrom": 11.434, "positions_angstrom": {"N": [[0.972, 5.404, 5.628], [5.075, 7.443, 3.759], [2.926, 2.834, 1.581], [7.349, 8.895, 7.992], [4.553, 5.659, 7.959], [1.151, 4.966, 2.47], [8.68, 7.642, 10.049], [10.218, 9.064, 6.839], [6.303, 9.655, 2.306], [2.18, 7.388, 4.031], [5.128, 7.469, 1.016], [3.794, 5.411, 2.49], [4.339, 5.211, 11.053], [8.832, 10.44, 9.734], [4.823, 7.492, 9.616], [2.517, 0.138, 1.601], [6.481, 9.31, 10.831], [3.813, 5.637, 5.323], [3.542, 9.398, 11.24], [6.831, 5.354, 9.649], [2.555, 3.451, 4.301], [3.355, 9.636, 5.319], [8.695, 6.543, 7.653], [3.542, 9.253, 2.573]], "Si": [[1.188, 2.112, 8.098], [2.542, 5.133, 11.003], [2.518, 4.558, 5.642], [4.547, 1.111, 5.705], [9.103, 1.492, 1.59], [0.419, 10.33, 3.956], [8.79, 1.909, 3.892], [9.276, 5.516, 2.073], [6.853, 3.267, 3.749], [10.583, 5.843, 0.202], [2.3, 10.176, 6.613], [10.045, 7.209, 3.56], [10.213, 10.15, 10.802], [6.123, 10.033, 7.483], [0.917, 7.726, 8.998], [7.772, 9.064, 9.669], [6.741, 3.603, 9.648], [2.3, 1.064, 6.318], [5.035, 10.102, 5.433], [10.919, 4.586, 6.147], [11.084, 0.391, 7.815], [0.469, 8.488, 6.831], [5.57, 0.837, 0.254], [9.121, 10.623, 1.314], [0.747, 8.511, 1.023], [8.763, 5.579, 6.194], [8.627, 2.44, 10.011], [1.5, 2.037, 4.426], [6.863, 10.32, 0.786], [4.99, 8.44, 11.014], [6.03, 2.331, 6.951], [7.372, 0.509, 7.14], [11.063, 4.084, 2.67], [7.044, 4.571, 1.816], [9.85, 4.388, 9.975], [0.744, 6.97, 4.933], [1.203, 6.164, 1.164], [8.394, 6.108, 9.284], [5.066, 8.478, 2.413], [1.822, 2.978, 0.194], [3.923, 10.232, 8.315], [11.274, 2.242, 1.275], [1.651, 5.548, 8.944], [0.708, 10.964, 9.8], [5.192, 5.838, 9.634], [5.234, 5.801, 6.304], [1.128, 0.698, 2.569], [2.488, 9.099, 3.942], [10.391, 10.569, 5.9], [2.118, 1.339, 10.085], [2.653, 4.116, 2.706], [3.278, 4.328, 7.865], [4.766, 2.764, 8.808], [10.413, 7.855, 10.504], [2.416, 9.356, 9.87], [11.428, 4.091, 8.34], [6.875, 4.194, 5.879], [3.67, 6.486, 3.865], [5.279, 1.471, 3.546], [8.669, 8.184, 7.023], [3.805, 1.329, 1.74], [4.949, 5.744, 1.196], [8.98, 0.451, 8.795], [5.949, 7.791, 5.222], [8.292, 11.365, 5.03], [6.368, 10.79, 3.658], [7.207, 2.558, 0.518], [8.201, 7.471, 4.902], [2.677, 9.866, 1.235], [10.76, 2.876, 4.639], [3.78, 7.554, 8.185], [10.523, 9.169, 2.505], [4.304, 0.712, 9.693]]}}, "structure_relaxed_by_dft": {"cubic_cell_side_angstrom": 11.434, "positions_angstrom": {"N": [[0.965, 5.395, 5.618], [5.134, 7.31, 3.679], [2.909, 2.807, 1.577], [7.368, 8.933, 7.994], [4.546, 5.522, 7.918], [1.13, 4.966, 2.471], [8.687, 7.671, 10.049], [10.25, 9.088, 6.817], [6.321, 9.644, 2.335], [2.213, 7.381, 4.039], [5.139, 7.451, 0.995], [3.77, 5.376, 2.434], [4.3, 5.23, 10.994], [8.824, 10.489, 9.737], [4.765, 7.537, 9.595], [2.544, 0.129, 1.651], [6.497, 9.314, 10.845], [3.808, 5.59, 5.283], [3.593, 9.441, 11.283], [6.785, 5.412, 9.507], [2.519, 3.435, 4.278], [3.374, 9.675, 5.352], [8.776, 6.587, 7.656], [3.606, 9.251, 2.628]], "Si": [[1.151, 2.126, 8.128], [2.513, 5.092, 10.982], [2.504, 4.532, 5.622], [4.56, 1.076, 5.933], [9.132, 1.405, 1.671], [0.44, 10.301, 3.935], [8.788, 1.91, 3.94], [9.268, 5.497, 2.054], [6.836, 3.243, 3.755], [10.582, 5.832, 0.174], [2.314, 10.23, 6.647], [10.044, 7.194, 3.539], [10.213, 10.159, 10.77], [6.162, 10.101, 7.464], [0.965, 7.687, 8.941], [7.778, 9.1, 9.673], [6.688, 3.683, 9.2], [2.279, 1.119, 6.356], [5.115, 9.861, 5.48], [10.913, 4.577, 6.143], [11.053, 0.409, 7.805], [0.5, 8.499, 6.802], [5.601, 0.864, 0.352], [9.159, 10.562, 1.322], [0.86, 8.499, 0.951], [8.808, 5.624, 6.191], [8.47, 2.507, 10.02], [1.492, 2.006, 4.428], [6.88, 10.307, 0.812], [5.008, 8.441, 11.015], [6.13, 2.436, 6.998], [7.407, 0.58, 7.116], [11.044, 4.068, 2.671], [7.027, 4.529, 1.777], [9.787, 4.399, 9.98], [0.76, 6.962, 4.915], [1.216, 6.134, 1.14], [8.376, 6.144, 9.266], [5.104, 8.435, 2.416], [1.791, 2.948, 0.195], [3.967, 10.387, 8.325], [11.258, 2.218, 1.287], [1.594, 5.494, 8.944], [0.698, 10.931, 9.761], [5.112, 5.87, 9.535], [5.188, 5.803, 6.315], [1.128, 0.686, 2.578], [2.535, 9.092, 3.978], [10.395, 10.589, 5.865], [2.077, 1.316, 10.103], [2.625, 4.099, 2.686], [3.218, 4.318, 7.824], [4.642, 2.748, 8.817], [10.431, 7.863, 10.474], [2.366, 9.315, 10.014], [11.361, 4.071, 8.354], [6.898, 4.278, 5.854], [3.682, 6.438, 3.82], [5.224, 1.446, 3.703], [8.698, 8.227, 7.032], [3.817, 1.334, 1.817], [4.938, 5.719, 1.145], [8.955, 0.517, 8.811], [5.951, 7.705, 5.166], [8.291, 11.357, 5.015], [6.329, 10.752, 3.732], [7.323, 2.465, 0.593], [8.223, 7.514, 4.907], [2.73, 9.862, 1.304], [10.759, 2.868, 4.65], [3.656, 8.0, 8.303], [10.589, 9.115, 2.44], [4.296, 0.728, 9.81]]}}, "run_times": ["melt and quenches on learned NEPs in LAMMPS, and an anneal on PET-MAD-S 1.6, 6 runs (97 to 103 atoms): 4,538 to 6,012 s each on 4 vCPUs (AMD EPYC).", "r²SCAN+rVV10 relaxation in VASP, 6 runs (97 to 103 atoms): 346 to 953 s each on 16 vCPUs (AMD EPYC, Intel Xeon).", "r²SCAN response to a field in VASP, 4 runs (97 to 103 atoms): 782 to 5,104 s each on 16 vCPUs (AMD EPYC).", "r²SCAN+rVV10 force constants in VASP, 3 runs (97 to 103 atoms): 390 to 863 s each on 16 vCPUs (AMD EPYC, Intel Xeon).", "r²SCAN+rVV10 elastic constants in VASP, 6 runs (97 to 103 atoms): 668 to 1,788 s each on 16 vCPUs (AMD EPYC).", "HSE06 levels in VASP, 4 runs (97 to 103 atoms): 106 to 166 s each on 16 vCPUs (AMD EPYC).", "r²SCAN optical spectrum in VASP, 4 runs (97 to 103 atoms): 375 to 860 s each on 16 vCPUs (AMD EPYC).", "a step, with no result: 10,118 s on 16 vCPUs (AMD EPYC)."]}